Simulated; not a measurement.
{"material": "amorphous Ga₂O₃ on 3C-SiC", "family": "amorphous insulators on silicon, germanium and other cubic channels", "design": {"channel": "3C-SiC", "host": "Ga", "guest": null, "share": 0.2, "nitrogen": 0}, "what": "one periodic stack of amorphous Ga₂O₃ and 3C-SiC(001), with two interfaces", "formula": "Ga40C60O80Si70", "method": "A stack is periodic, with two abrupt interfaces on 3C-SiC(001), and has no native oxide, interlayer, hydrogen or fixed charge. Both of the channel's faces end in Si. The insulator has just enough extra anions to take the electrons of the faces' cut bonds. The insulator was melted and quenched between the faces by the learned potential PET-MAD, with every mass set to 25 u, under restraints that keep the channel whole, its back bonds free of anions, the anions apart and the film unpolarised. Then r²SCAN relaxed it for up to about eight steps at one k-point, with the channel's inner planes held, and lined up the two sides by the potentials at their atoms. The insulator's edges are medians over 6 cells of the glass alone, which PET-MAD quenched and r²SCAN relaxed. They are from PBE0 with 1/ε∞ of exact exchange, in one snapshot of PET-MAD's zero-point and 300 K vibrations. The channel's edges are HSE06's at r²SCAN's lattice, with the valence edge raised as spin–orbit coupling raises r²SCAN's. The code is our DFT code, but for the channel's lattice and spin–orbit shift and the glass's ε∞, which are VASP's.", "check_against_measurements": {"summary": "This method failed its check, against internal photoemission from one group on 12 channels and photoemission from seven groups on silicon. Between channels, a change in the insulator's conduction edge over the channel's valence edge was 0.68 eV off (root mean square), where 0.5 was allowed and predicting no change gives 0.70. A change of insulator was 0.69 eV off for electrons, against 0.64, and 0.87 for holes, against 0.92. Without silica, both were about twice as far off as predicting no change. Against internal photoemission, the conduction edges of insulators other than silica lay 0.5 eV too low on silicon, on average, and 0.5 eV too high on germanium. Barriers for holes were 0.7 eV too high on average, and Al₂O₃'s and HfO₂'s on silicon 0.9 to 2.3 eV too high. Nine of the alloy channels weren't compared, SiGe among them. The channel's gap, which the barrier for electrons subtracts, is unchecked, as are the density, the permittivity and the bonds.", "properties": {}}, "caveats": ["The potential feels no long-range field, and it sets where the ions near the interface end up, and so the interface's dipole. Melting eight pairs again in r²SCAN moved their mean barriers by up to 0.7 eV, and the standard errors leave that out.", "A stack has a gap if r²SCAN gives it over 0.3 eV at its one k-point. The others are averaged in, and the mean is unsound if they are the majority.", "By our own rule, a cell is partly crystallised if its cations' strongest Bragg peak is over half a perfect crystal's. Glassy ones have 0.15 to 0.4 of it, and some lie between.", "The hybrid's gaps of these glasses can miss those of real films by about 2 eV either way. Silica's is 9.9 eV against a measured 8.9 (Afanas'ev and Stesmans, 2000)."], "this_stack": {"electron_barrier_ev": -0.581, "hole_barrier_ev": 3.046, "r2scan_gap_at_one_k_point_ev": 1.085}, "mean_of_all_stacks": {"electron_barrier_ev": -0.382, "hole_barrier_ev": 2.847, "percent_with_a_gap": 100.0}, "partly_crystallised": false, "strongest_bragg_peak_of_the_cations": 0.203, "mean_atom_of_the_channel_faces": {"bonds_to_insulator_anions": 2.0, "bonds_to_insulator_cations": 0.0, "bonds_along_the_face": 0.0, "share_with_under_four_bonds": 0.0}, "largest_force_left_ev_angstrom": 0.089, "quench_ps": 14.7, "structure_from_learned_potential": {"lattice_angstrom": [[8.708, 4.354, 0.0], [-4.354, 8.708, 0.0], [0.0, 0.0, 31.173]], "sites_fractional": [["Si", 0.9831, 0.9954, 0.4141], ["Si", 0.2676, 0.1001, 0.4232], ["Si", 0.2014, 0.4014, 0.4178], ["Si", 0.4926, 0.4991, 0.4165], ["Si", 0.4242, 0.8102, 0.4188], ["Si", 0.7054, 0.9024, 0.415], ["Si", 0.631, 0.2048, 0.4196], ["Si", 0.9122, 0.3047, 0.4157], ["Si", 0.7772, 0.5921, 0.4149], ["Si", 0.0676, 0.6934, 0.4273], ["C", 0.2478, 0.249, 0.3847], ["C", 0.3511, 0.958, 0.3874], ["C", 0.4486, 0.6536, 0.3836], ["C", 0.5512, 0.3463, 0.3849], ["C", 0.6556, 0.0539, 0.3825], ["C", 0.7465, 0.7482, 0.3817], ["C", 0.8481, 0.4495, 0.382], ["C", 0.9498, 0.1511, 0.3815], ["C", 0.0447, 0.8408, 0.3858], ["C", 0.145, 0.5561, 0.3877], ["Si", 0.1009, 0.1997, 0.3482], ["Si", 0.1999, 0.8976, 0.3512], ["Si", 0.2963, 0.6038, 0.3505], ["Si", 0.4005, 0.2966, 0.35], ["Si", 0.4998, 0.0049, 0.35], ["Si", 0.597, 0.6999, 0.3478], ["Si", 0.6983, 0.3981, 0.3483], ["Si", 0.8009, 0.1014, 0.3473], ["Si", 0.8985, 0.7962, 0.3485], ["Si", 0.9996, 0.5026, 0.3493], ["C", 0.15, 0.05, 0.3143], ["C", 0.45, 0.15, 0.3143], ["C", 0.35, 0.45, 0.3143], ["C", 0.65, 0.55, 0.3143], ["C", 0.55, 0.85, 0.3143], ["C", 0.85, 0.95, 0.3143], ["C", 0.75, 0.25, 0.3143], ["C", 0.05, 0.35, 0.3143], ["C", 0.95, 0.65, 0.3143], ["C", 0.25, 0.75, 0.3143], ["Si", 0.0, 0.0, 0.2793], ["Si", 0.3, 0.1, 0.2793], ["Si", 0.2, 0.4, 0.2793], ["Si", 0.5, 0.5, 0.2793], ["Si", 0.4, 0.8, 0.2793], ["Si", 0.7, 0.9, 0.2793], ["Si", 0.6, 0.2, 0.2793], ["Si", 0.9, 0.3, 0.2793], ["Si", 0.8, 0.6, 0.2793], ["Si", 0.1, 0.7, 0.2793], ["C", 0.25, 0.25, 0.2444], ["C", 0.35, 0.95, 0.2444], ["C", 0.45, 0.65, 0.2444], ["C", 0.55, 0.35, 0.2444], ["C", 0.65, 0.05, 0.2444], ["C", 0.75, 0.75, 0.2444], ["C", 0.85, 0.45, 0.2444], ["C", 0.95, 0.15, 0.2444], ["C", 0.05, 0.85, 0.2444], ["C", 0.15, 0.55, 0.2444], ["Si", 0.1, 0.2, 0.2095], ["Si", 0.2, 0.9, 0.2095], ["Si", 0.3, 0.6, 0.2095], ["Si", 0.4, 0.3, 0.2095], ["Si", 0.5, 1.0, 0.2095], ["Si", 0.6, 0.7, 0.2095], ["Si", 0.7, 0.4, 0.2095], ["Si", 0.8, 0.1, 0.2095], ["Si", 0.9, 0.8, 0.2095], ["Si", 1.0, 0.5, 0.2095], ["C", 0.15, 0.05, 0.1746], ["C", 0.45, 0.15, 0.1746], ["C", 0.35, 0.45, 0.1746], ["C", 0.65, 0.55, 0.1746], ["C", 0.55, 0.85, 0.1746], ["C", 0.85, 0.95, 0.1746], ["C", 0.75, 0.25, 0.1746], ["C", 0.05, 0.35, 0.1746], ["C", 0.95, 0.65, 0.1746], ["C", 0.25, 0.75, 0.1746], ["Si", 0.0, 0.0, 0.1397], ["Si", 0.3, 0.1, 0.1397], ["Si", 0.2, 0.4, 0.1397], ["Si", 0.5, 0.5, 0.1397], ["Si", 0.4, 0.8, 0.1397], ["Si", 0.7, 0.9, 0.1397], ["Si", 0.6, 0.2, 0.1397], ["Si", 0.9, 0.3, 0.1397], ["Si", 0.8, 0.6, 0.1397], ["Si", 0.1, 0.7, 0.1397], ["C", 0.25, 0.25, 0.1048], ["C", 0.35, 0.95, 0.1048], ["C", 0.45, 0.65, 0.1048], ["C", 0.55, 0.35, 0.1048], ["C", 0.65, 0.05, 0.1048], ["C", 0.75, 0.75, 0.1048], ["C", 0.85, 0.45, 0.1048], ["C", 0.95, 0.15, 0.1048], ["C", 0.05, 0.85, 0.1048], ["C", 0.15, 0.55, 0.1048], ["Si", 0.1004, 0.2007, 0.0694], ["Si", 0.2028, 0.9034, 0.0682], ["Si", 0.2986, 0.6041, 0.071], ["Si", 0.3988, 0.3006, 0.0698], ["Si", 0.4988, 0.9989, 0.0661], ["Si", 0.5996, 0.6998, 0.0694], ["Si", 0.7014, 0.3966, 0.0711], ["Si", 0.7958, 0.0953, 0.0679], ["Si", 0.8973, 0.7998, 0.0687], ["Si", 0.9998, 0.5005, 0.0711], ["C", 0.1528, 0.055, 0.0316], ["C", 0.4485, 0.1551, 0.0309], ["C", 0.3471, 0.4551, 0.0373], ["C", 0.6532, 0.545, 0.0371], ["C", 0.5445, 0.8429, 0.0299], ["C", 0.8401, 0.9446, 0.03], ["C", 0.7486, 0.2491, 0.0348], ["C", 0.0473, 0.353, 0.0361], ["C", 0.9519, 0.6473, 0.0359], ["C", 0.2496, 0.7502, 0.0348], ["Si", 0.9973, 0.9995, 0.9997], ["Si", 0.2913, 0.1379, 0.9936], ["Si", 0.1921, 0.4222, 0.0033], ["Si", 0.5005, 0.4991, 0.0047], ["Si", 0.3942, 0.7725, 0.9945], ["Si", 0.6932, 0.8557, 0.9901], ["Si", 0.5981, 0.223, 0.9978], ["Si", 0.902, 0.2934, 0.0012], ["Si", 0.8079, 0.5792, 0.0029], ["Si", 0.0973, 0.7071, 0.0009], ["O", 0.7759, 0.2587, 0.4419], ["O", 0.7699, 0.2033, 0.6425], ["O", 0.647, 0.0197, 0.8716], ["O", 0.2975, 0.7503, 0.5573], ["O", 0.4233, 0.9575, 0.5251], ["O", 0.2432, 0.5449, 0.8113], ["O", 0.1868, 0.7976, 0.8043], ["O", 0.8531, 0.4376, 0.976], ["O", 0.7488, 0.4644, 0.7832], ["Ga", 0.273, 0.859, 0.7558], ["Ga", 0.4587, 0.1681, 0.7484], ["O", 0.8451, 0.9495, 0.4416], ["Ga", 0.7379, 0.2902, 0.7617], ["O", 0.4293, 0.2244, 0.8771], ["O", 0.1153, 0.242, 0.8748], ["Ga", 0.6015, 0.1827, 0.9019], ["O", 0.2355, 0.2904, 0.975], ["Ga", 0.9979, 0.3304, 0.8427], ["Ga", 0.953, 0.6149, 0.5141], ["O", 0.0549, 0.351, 0.4424], ["O", 0.0967, 0.713, 0.4801], ["O", 0.0823, 0.8449, 0.6077], ["Ga", 0.2556, 0.8346, 0.5062], ["Ga", 0.1041, 0.9523, 0.8282], ["Ga", 0.5171, 0.5934, 0.6146], ["O", 0.542, 0.3672, 0.9758], ["O", 0.7937, 0.7308, 0.6344], ["O", 0.7036, 0.914, 0.7885], ["O", 0.3767, 0.2985, 0.7832], ["Ga", 0.5699, 0.854, 0.7496], ["O", 0.8104, 0.4934, 0.5121], ["Ga", 0.8252, 0.7973, 0.8172], ["O", 0.2326, 0.4378, 0.7082], ["O", 0.6429, 0.5089, 0.6508], ["Ga", 0.7628, 0.8421, 0.6819], ["O", 0.0682, 0.5858, 0.6398], ["O", 0.0918, 0.549, 0.553], ["O", 0.1189, 0.0371, 0.4402], ["Ga", 0.0497, 0.3858, 0.5811], ["O", 0.6093, 0.1871, 0.7947], ["O", 0.3482, 0.4502, 0.4417], ["O", 0.719, 0.7057, 0.8574], ["Ga", 0.0802, 0.6353, 0.8311], ["O", 0.3509, 0.2214, 0.5453], ["O", 0.5988, 0.9435, 0.6927], ["Ga", 0.9049, 0.1256, 0.6759], ["O", 0.0445, 0.8509, 0.9757], ["O", 0.5485, 0.1458, 0.4587], ["O", 0.4346, 0.7708, 0.8672], ["Ga", 0.0119, 0.1714, 0.7686], ["O", 0.5751, 0.9879, 0.6065], ["Ga", 0.6053, 0.8344, 0.8887], ["O", 0.1453, 0.5619, 0.9763], ["O", 0.319, 0.8269, 0.9527], ["Ga", 0.7434, 0.8098, 0.5826], ["O", 0.2001, 0.7962, 0.701], ["Ga", 0.2093, 0.6087, 0.6795], ["Ga", 0.7283, 0.5042, 0.8457], ["Ga", 0.4709, 0.0459, 0.6571], ["O", 0.94, 0.6832, 0.7871], ["O", 0.6534, 0.1464, 0.9559], ["O", 0.0715, 0.3441, 0.7836], ["O", 0.1207, 0.7088, 0.8826], ["Ga", 0.2608, 0.1537, 0.8964], ["O", 0.3009, 0.1585, 0.4713], ["Ga", 0.7449, 0.0669, 0.8239], ["O", 0.8767, 0.2011, 0.7289], ["O", 0.0945, 0.1318, 0.6648], ["O", 0.7661, 0.71, 0.9739], ["O", 0.5706, 0.8538, 0.4416], ["Ga", 0.8645, 0.5531, 0.6454], ["O", 0.8294, 0.987, 0.5802], ["Ga", 0.3981, 0.3253, 0.5902], ["O", 0.9525, 0.1497, 0.9756], ["Ga", 0.2378, 0.4141, 0.7693], ["O", 0.9222, 0.9407, 0.6805], ["O", 0.7151, 0.7292, 0.727], ["O", 0.0416, 0.2373, 0.5466], ["O", 0.4599, 0.6284, 0.9752], ["O", 0.5677, 0.7404, 0.5804], ["Ga", 0.9944, 0.9197, 0.5605], ["O", 0.356, 0.1559, 0.6959], ["Ga", 0.4068, 0.6518, 0.8198], ["O", 0.8837, 0.7695, 0.5423], ["Ga", 0.484, 0.1336, 0.5121], ["O", 0.2236, 0.3474, 0.6163], ["O", 0.9294, 0.4998, 0.8522], ["Ga", 0.143, 0.9329, 0.6575], ["O", 0.4219, 0.9832, 0.7583], ["Ga", 0.7006, 0.1207, 0.5925], ["O", 0.5275, 0.51, 0.8321], ["O", 0.3279, 0.0819, 0.9468], ["Ga", 0.2668, 0.8124, 0.8973], ["Ga", 0.8304, 0.5891, 0.7464], ["O", 0.6774, 0.3256, 0.8674], ["O", 0.1308, 0.035, 0.7735], ["Ga", 0.5015, 0.3211, 0.831], ["Ga", 0.7161, 0.4064, 0.553], ["O", 0.5018, 0.2357, 0.6315], ["O", 0.91, 0.6358, 0.4433], ["O", 0.8643, 0.4282, 0.5982], ["O", 0.2228, 0.9826, 0.8722], ["O", 0.6191, 0.8864, 0.9446], ["Ga", 0.4256, 0.8829, 0.5804], ["O", 0.3361, 0.622, 0.6332], ["O", 0.5271, 0.4562, 0.5721], ["O", 0.4297, 0.7251, 0.7644], ["O", 0.6011, 0.2772, 0.7192], ["O", 0.8862, 0.4943, 0.7002], ["Ga", 0.228, 0.2722, 0.6717], ["Ga", 0.171, 0.6707, 0.594], ["O", 0.1293, 0.974, 0.5237], ["O", 0.6361, 0.5478, 0.4409], ["O", 0.6509, 0.2216, 0.5455], ["O", 0.8743, 0.2057, 0.8117], ["Ga", 0.6329, 0.3282, 0.6645], ["Ga", 0.1846, 0.1595, 0.52], ["O", 0.9175, 0.9471, 0.8377], ["O", 0.3187, 0.7726, 0.4553], ["O", 0.3253, 0.9539, 0.6308]]}, "structure_after_r2scan": {"lattice_angstrom": [[8.708, 4.354, 0.0], [-4.354, 8.708, 0.0], [0.0, 0.0, 31.173]], "sites_fractional": [["Si", 0.9879, 0.9952, 0.4152], ["Si", 0.2684, 0.0998, 0.4232], ["Si", 0.2036, 0.4019, 0.4175], ["Si", 0.495, 0.4994, 0.4174], ["Si", 0.427, 0.8127, 0.4204], ["Si", 0.7097, 0.9033, 0.4149], ["Si", 0.6366, 0.2059, 0.4208], ["Si", 0.9161, 0.3062, 0.4157], ["Si", 0.7794, 0.5946, 0.4151], ["Si", 0.0681, 0.6825, 0.4248], ["C", 0.2486, 0.2483, 0.3848], ["C", 0.3517, 0.9571, 0.388], ["C", 0.4484, 0.6547, 0.3851], ["C", 0.5528, 0.3457, 0.386], ["C", 0.6569, 0.0554, 0.3833], ["C", 0.7469, 0.7492, 0.3816], ["C", 0.8497, 0.4505, 0.3823], ["C", 0.9521, 0.1506, 0.3821], ["C", 0.0475, 0.8401, 0.3863], ["C", 0.1458, 0.5527, 0.3858], ["Si", 0.1018, 0.1997, 0.3483], ["Si", 0.2008, 0.8976, 0.3513], ["Si", 0.2973, 0.6034, 0.3503], ["Si", 0.4013, 0.2964, 0.3503], ["Si", 0.5007, 0.005, 0.3503], ["Si", 0.5972, 0.7008, 0.3482], ["Si", 0.6996, 0.3982, 0.3487], ["Si", 0.8023, 0.1021, 0.3477], ["Si", 0.8999, 0.7965, 0.3487], ["Si", 0.9998, 0.5017, 0.3487], ["C", 0.15, 0.05, 0.3143], ["C", 0.45, 0.15, 0.3143], ["C", 0.35, 0.45, 0.3143], ["C", 0.65, 0.55, 0.3143], ["C", 0.55, 0.85, 0.3143], ["C", 0.85, 0.95, 0.3143], ["C", 0.75, 0.25, 0.3143], ["C", 0.05, 0.35, 0.3143], ["C", 0.95, 0.65, 0.3143], ["C", 0.25, 0.75, 0.3143], ["Si", 0.0, 0.0, 0.2793], ["Si", 0.3, 0.1, 0.2793], ["Si", 0.2, 0.4, 0.2793], ["Si", 0.5, 0.5, 0.2793], ["Si", 0.4, 0.8, 0.2793], ["Si", 0.7, 0.9, 0.2793], ["Si", 0.6, 0.2, 0.2793], ["Si", 0.9, 0.3, 0.2793], ["Si", 0.8, 0.6, 0.2793], ["Si", 0.1, 0.7, 0.2793], ["C", 0.25, 0.25, 0.2444], ["C", 0.35, 0.95, 0.2444], ["C", 0.45, 0.65, 0.2444], ["C", 0.55, 0.35, 0.2444], ["C", 0.65, 0.05, 0.2444], ["C", 0.75, 0.75, 0.2444], ["C", 0.85, 0.45, 0.2444], ["C", 0.95, 0.15, 0.2444], ["C", 0.05, 0.85, 0.2444], ["C", 0.15, 0.55, 0.2444], ["Si", 0.1, 0.2, 0.2095], ["Si", 0.2, 0.9, 0.2095], ["Si", 0.3, 0.6, 0.2095], ["Si", 0.4, 0.3, 0.2095], ["Si", 0.5, 1.0, 0.2095], ["Si", 0.6, 0.7, 0.2095], ["Si", 0.7, 0.4, 0.2095], ["Si", 0.8, 0.1, 0.2095], ["Si", 0.9, 0.8, 0.2095], ["Si", 1.0, 0.5, 0.2095], ["C", 0.15, 0.05, 0.1746], ["C", 0.45, 0.15, 0.1746], ["C", 0.35, 0.45, 0.1746], ["C", 0.65, 0.55, 0.1746], ["C", 0.55, 0.85, 0.1746], ["C", 0.85, 0.95, 0.1746], ["C", 0.75, 0.25, 0.1746], ["C", 0.05, 0.35, 0.1746], ["C", 0.95, 0.65, 0.1746], ["C", 0.25, 0.75, 0.1746], ["Si", 0.0, 0.0, 0.1397], ["Si", 0.3, 0.1, 0.1397], ["Si", 0.2, 0.4, 0.1397], ["Si", 0.5, 0.5, 0.1397], ["Si", 0.4, 0.8, 0.1397], ["Si", 0.7, 0.9, 0.1397], ["Si", 0.6, 0.2, 0.1397], ["Si", 0.9, 0.3, 0.1397], ["Si", 0.8, 0.6, 0.1397], ["Si", 0.1, 0.7, 0.1397], ["C", 0.25, 0.25, 0.1048], ["C", 0.35, 0.95, 0.1048], ["C", 0.45, 0.65, 0.1048], ["C", 0.55, 0.35, 0.1048], ["C", 0.65, 0.05, 0.1048], ["C", 0.75, 0.75, 0.1048], ["C", 0.85, 0.45, 0.1048], ["C", 0.95, 0.15, 0.1048], ["C", 0.05, 0.85, 0.1048], ["C", 0.15, 0.55, 0.1048], ["Si", 0.1013, 0.2003, 0.0695], ["Si", 0.2032, 0.9028, 0.0686], ["Si", 0.2991, 0.6027, 0.0713], ["Si", 0.3995, 0.3006, 0.0703], ["Si", 0.5, 0.999, 0.067], ["Si", 0.6003, 0.699, 0.0698], ["Si", 0.7015, 0.3971, 0.0715], ["Si", 0.7968, 0.0958, 0.0685], ["Si", 0.8981, 0.7991, 0.069], ["Si", 0.0002, 0.4999, 0.0712], ["C", 0.1555, 0.054, 0.0319], ["C", 0.4514, 0.1549, 0.0324], ["C", 0.3481, 0.4543, 0.0377], ["C", 0.6535, 0.5448, 0.0375], ["C", 0.547, 0.8436, 0.0309], ["C", 0.8419, 0.9447, 0.0308], ["C", 0.7503, 0.2502, 0.036], ["C", 0.0484, 0.3526, 0.0365], ["C", 0.9524, 0.6466, 0.0363], ["C", 0.2505, 0.7492, 0.0356], ["Si", 0.9995, 0.9995, 0.0005], ["Si", 0.2976, 0.1364, 0.9955], ["Si", 0.1938, 0.4194, 0.0039], ["Si", 0.5012, 0.4979, 0.0053], ["Si", 0.398, 0.7717, 0.9974], ["Si", 0.6988, 0.858, 0.9928], ["Si", 0.6005, 0.2229, 0.9998], ["Si", 0.9025, 0.2936, 0.0022], ["Si", 0.8081, 0.5789, 0.0037], ["Si", 0.0987, 0.7055, 0.0018], ["O", 0.7817, 0.2628, 0.443], ["O", 0.8355, 0.2013, 0.6468], ["O", 0.7006, 0.0178, 0.8757], ["O", 0.3716, 0.7576, 0.5628], ["O", 0.5078, 0.965, 0.5344], ["O", 0.2877, 0.5308, 0.8178], ["O", 0.2753, 0.7836, 0.8053], ["O", 0.8534, 0.4374, 0.9769], ["O", 0.8064, 0.462, 0.7871], ["Ga", 0.3328, 0.8676, 0.7568], ["Ga", 0.5236, 0.1678, 0.753], ["O", 0.8482, 0.9503, 0.4421], ["Ga", 0.8004, 0.2856, 0.7663], ["O", 0.4739, 0.2249, 0.8789], ["O", 0.158, 0.2561, 0.8857], ["Ga", 0.6425, 0.1804, 0.9043], ["O", 0.2385, 0.2858, 0.9766], ["Ga", 0.0467, 0.3188, 0.8468], ["Ga", 0.016, 0.6036, 0.5155], ["O", 0.058, 0.3531, 0.4427], ["O", 0.1291, 0.6661, 0.4735], ["O", 0.1506, 0.8427, 0.6113], ["Ga", 0.353, 0.8652, 0.5141], ["Ga", 0.1602, 0.9136, 0.8326], ["Ga", 0.5864, 0.5903, 0.6204], ["O", 0.5436, 0.3653, 0.9769], ["O", 0.8677, 0.7267, 0.6394], ["O", 0.7528, 0.9048, 0.7941], ["O", 0.4332, 0.2962, 0.7863], ["Ga", 0.6295, 0.8475, 0.7519], ["O", 0.8673, 0.4927, 0.5182], ["Ga", 0.8774, 0.7922, 0.8223], ["O", 0.2913, 0.4377, 0.713], ["O", 0.7109, 0.5075, 0.6569], ["Ga", 0.83, 0.842, 0.6856], ["O", 0.1377, 0.5846, 0.644], ["O", 0.1592, 0.5497, 0.5572], ["O", 0.1209, 0.0391, 0.4428], ["Ga", 0.1169, 0.3889, 0.5858], ["O", 0.6665, 0.1858, 0.7988], ["O", 0.3496, 0.4511, 0.442], ["O", 0.7723, 0.7023, 0.8633], ["Ga", 0.1221, 0.6121, 0.8365], ["O", 0.4142, 0.2288, 0.5456], ["O", 0.6656, 0.9415, 0.6972], ["Ga", 0.9721, 0.1261, 0.6802], ["O", 0.0459, 0.8502, 0.977], ["O", 0.5688, 0.1477, 0.4635], ["O", 0.481, 0.7657, 0.871], ["Ga", 0.0695, 0.1492, 0.7742], ["O", 0.6423, 0.993, 0.614], ["Ga", 0.6502, 0.8317, 0.8921], ["O", 0.1474, 0.5602, 0.9771], ["O", 0.3227, 0.8309, 0.9558], ["Ga", 0.8218, 0.7969, 0.5861], ["O", 0.2613, 0.7966, 0.7037], ["Ga", 0.2778, 0.6093, 0.6836], ["Ga", 0.7712, 0.5052, 0.849], ["Ga", 0.5363, 0.0495, 0.6631], ["O", 0.9971, 0.6796, 0.7927], ["O", 0.6673, 0.1464, 0.9593], ["O", 0.1323, 0.3213, 0.7892], ["O", 0.1566, 0.7448, 0.8762], ["Ga", 0.3048, 0.1559, 0.8984], ["O", 0.3192, 0.1597, 0.4691], ["Ga", 0.7962, 0.06, 0.8275], ["O", 0.9378, 0.1903, 0.7341], ["O", 0.1612, 0.1324, 0.6694], ["O", 0.7671, 0.7107, 0.9749], ["O", 0.5764, 0.8561, 0.4422], ["Ga", 0.9374, 0.5505, 0.651], ["O", 0.8989, 0.9785, 0.5841], ["Ga", 0.4607, 0.3234, 0.593], ["O", 0.9535, 0.1496, 0.9769], ["Ga", 0.2899, 0.4066, 0.7735], ["O", 0.9895, 0.9407, 0.6837], ["O", 0.783, 0.7286, 0.7306], ["O", 0.104, 0.2395, 0.5523], ["O", 0.461, 0.6288, 0.9764], ["O", 0.6416, 0.7401, 0.5883], ["Ga", 0.0657, 0.9153, 0.5631], ["O", 0.419, 0.1575, 0.7011], ["Ga", 0.444, 0.6604, 0.8199], ["O", 0.9592, 0.7617, 0.5462], ["Ga", 0.563, 0.1415, 0.5195], ["O", 0.2889, 0.3474, 0.6203], ["O", 0.9791, 0.4904, 0.8561], ["Ga", 0.2068, 0.9323, 0.6608], ["O", 0.4855, 0.9826, 0.7609], ["Ga", 0.7748, 0.1126, 0.5972], ["O", 0.5732, 0.5166, 0.8332], ["O", 0.3522, 0.0832, 0.9498], ["Ga", 0.3181, 0.8221, 0.8994], ["Ga", 0.8902, 0.5858, 0.7504], ["O", 0.7213, 0.329, 0.8713], ["O", 0.1821, 0.0067, 0.7765], ["Ga", 0.5503, 0.3271, 0.8345], ["Ga", 0.7815, 0.4047, 0.5594], ["O", 0.56, 0.2391, 0.6364], ["O", 0.9098, 0.6445, 0.4431], ["O", 0.932, 0.4268, 0.604], ["O", 0.2814, 0.988, 0.8711], ["O", 0.6301, 0.892, 0.9462], ["Ga", 0.5004, 0.8811, 0.5893], ["O", 0.4055, 0.6212, 0.6379], ["O", 0.5953, 0.4535, 0.5779], ["O", 0.4927, 0.7191, 0.764], ["O", 0.6669, 0.2727, 0.7228], ["O", 0.9567, 0.4906, 0.7058], ["Ga", 0.2941, 0.2735, 0.6756], ["Ga", 0.2404, 0.6708, 0.597], ["O", 0.2046, 0.9795, 0.5304], ["O", 0.6393, 0.5479, 0.4421], ["O", 0.72, 0.2181, 0.5514], ["O", 0.9275, 0.1974, 0.8158], ["Ga", 0.6971, 0.3259, 0.6681], ["Ga", 0.241, 0.169, 0.5213], ["O", 0.9723, 0.9432, 0.8393], ["O", 0.3376, 0.7938, 0.4628], ["O", 0.3929, 0.953, 0.6373]]}, "definitions": "The barrier for holes is the channel's valence edge less the insulator's, and that for electrons is the insulator's conduction edge less the channel's. By our own rule, the glass's valence edge passes over one filled level for every 20 anions, which in oxides usually puts it 0.2 to 0.7 eV under the highest, and with nitrogen can put it further. Its conduction edge passes over up to as many empty levels that are spread over fewer than ten atoms.", "run_times": ["r²SCAN and HSE06 on the channel's crystal in our DFT code (8 atoms): 9 s on 16 vCPUs (AMD EPYC).", "melt, quench and vibrations of the glass with PET-MAD, 6 runs (125 atoms): 2,142 to 2,286 s each on 4 vCPUs (AMD EPYC).", "r²SCAN relaxation of the glass in our DFT code, 6 runs (125 atoms): 135 to 645 s each on 16 vCPUs (AMD EPYC, Intel Xeon).", "levels of the glass in our DFT code, once with HSE06 and twice with dielectric-dependent PBE0, 6 runs (125 atoms): 434 to 827 s each on 16 vCPUs (AMD EPYC).", "melt and quench of the insulator on the channel with PET-MAD, 10 runs (250 atoms): 698 to 1,848 s each on 16 vCPUs (AMD EPYC, Intel Xeon).", "r²SCAN relaxation of the stack in our DFT code, 10 runs (250 atoms): 93 to 293 s each on 16 vCPUs (AMD EPYC, Intel Xeon)."]}